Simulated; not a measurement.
{"formula": "Zn2(TeO3)Br2", "space_group": "Pccn", "property": "barrier to an ion's migration", "of": {"ion": "Zn", "charge": 2, "mechanism": "interstitial", "path": "the easiest"}, "method": {"name": "HSE06 in a supercell, on paths from nudged elastic bands in the learned potential PET-MAD", "program": "The DFT code, with UPET 0.3.1 and ASE 3.30 for the paths", "known_error": "In our tests on 21 barriers of charged defects in insulators, nearly all of them vacancies, HSE06 missed the measured one by 0.16 eV on average and was too low in 17, where r²SCAN missed by 0.13 eV."}, "notes": ["The barrier is the least energy, above the lowest form of one isolated interstitial, at which the hops that were found join into an endless path. The energy to make the interstitial, its binding to other defects, and zero-point motion are left out.", "The potential's own figures and the hops' lengths come from structures that the learned potential PET-MAD relaxed and DFT didn't. The potential was trained on r²SCAN, and has no notion of charge.", "HSE06 samples the supercell's whole zone with one special k-point.", "The limiting hop is that of DFT's path, and needn't be the one that sets the potential's own barrier.", "An element's sites are numbered in the order in which the structure lists them.", "The search follows a limited number of forms and hops, and can miss a lower path.", "Fixed settings of the search for hops, unless a run says otherwise: BFGS relaxes the defect's forms to 0.015 eV/Å or for 150 steps, whichever comes first. Each hop is first relaxed halfway along, in up to 5 of the roomiest ways past the atoms in between. Only hops that may bear on a barrier, and a few more, get a band, by one of those ways. Another way gets one only if its middle lies below that band's top, so a lower way can be missed. A band starts with 5 to 9 images between its ends, and has springs of 1 eV/Å² and the improved tangent. FIRE moves it to 0.3 eV/Å or for 25 steps, and then, with its top image climbing and looser limits for the others, to 0.04 eV/Å or for 80 steps. A band that passes a resting place is split there. A top image that hasn't settled is then moved on its own, by BFGS. A hop is given up if its ends relax to other places, if over 0.12 eV/Å is left on its top image, or if an atom jumps over 2.2 Å between images. In a larger cell BFGS relaxes each form and saddle to 0.01 eV/Å or for 110 steps, with a saddle kept from moving along its unstable mode, or along its band if none is found. It counts as lost there if its fastest atom's distance to one of its 4 nearest neighbours changes by over 0.3 Å. Any band still running 120 minutes into the search is stopped, and so is any relaxation at 180 minutes.", "Fixed settings of the denser bands in PET-MAD: up to 12 hops that still have no saddle, and may decide the easiest path or the barrier that was asked for, get such bands from two starts, and keep the lower. Those have 7 to 35 images between their ends, whatever number the run has set, and springs of 5 eV/Å². FIRE moves them whole for up to 250 steps, and only then do their top images climb, by BFGS. They are given up 220 minutes into the search, and in this potential the search's other two limits on time are 180 minutes longer than usual.", "Fixed settings of DFT's correction of a hop: it takes up to 10 quasi-Newton steps, which start from the potential's force constants and move no atom over 0.2 Å. They end once the next is predicted to change the energy by under 0.02 eV, or 0.06 after the last that is allowed, and that change is added. A saddle whose first forces reach 0.15 eV/Å (rms) is also tested by a step off it, if any step is left. HSE06 takes its own such steps after the semilocal functional's, from that one's geometry and force constants wherever it has settled the cell.", "The values leave out spin–orbit coupling.", "The remaining notes are on the crystal's structure and ground state.", "The gap in r²SCAN+rVV10 is typically 20 to 30% too narrow, by our tests.", "With spin–orbit coupling a gap in r²SCAN+rVV10 is usually too narrow, so it needn't be nearer the real one than the gap without."], "caution": "Some of these results are doubtful; see the notes after them.", "structure": {"cell": {"a": 10.487, "b": 15.97, "c": 7.647}, "sites": [["Zn", "8e", 0.0089, 0.1078, 0.1591], ["Zn", "8e", 0.2361, 0.0237, 0.3998], ["Te", "8e", 0.0286, 0.0945, 0.7104], ["Br", "8e", 0.0877, 0.2122, 0.3471], ["Br", "8e", 0.2078, 0.6287, 0.4423], ["O", "8e", 0.0575, 0.0108, 0.3065], ["O", "8e", 0.0893, 0.0778, 0.94], ["O", "8e", 0.1895, 0.0535, 0.6447]], "relaxed_in": "r²SCAN+rVV10", "starting_structure": "a measured one from the Crystallography Open Database"}, "values": {"barrier_eV": 0.68, "path_crosses_the_crystal": "along a", "hops_calculated_in_DFT": [{"between": "form A and form C", "length_Å": 1.65, "saddle_above_the_lowest_form_eV": 0.53}, {"between": "form C and form C", "atoms_move_in_step": false, "atoms_move_by_Å": [3.16, 1.65, 1.65], "saddle_above_the_lowest_form_eV": 0.53}, {"between": "form F and form C", "length_Å": 1.03, "saddle_above_the_lowest_form_eV": 0.57}, {"between": "form A and form E", "atoms_move_in_step": false, "atoms_move_by_Å": [2.08, 1.95], "saddle_above_the_lowest_form_eV": 0.57}, {"between": "form B and form D", "length_Å": 2.57, "saddle_above_the_lowest_form_eV": 0.65}, {"between": "form B and form C", "atoms_move_in_step": false, "atoms_move_by_Å": [3.15, 1.99], "saddle_above_the_lowest_form_eV": 0.68}, {"between": "form B and form F", "atoms_move_in_step": false, "atoms_move_by_Å": [2.99, 1.39], "saddle_above_the_lowest_form_eV": 0.7}, {"between": "form F and form E", "atoms_move_by_Å": [1.57, 1.39, 0.92], "saddle_above_the_lowest_form_eV": 0.75}, {"between": "form A and form H", "atoms_move_by_Å": [2.77, 2.63, 1.24], "saddle_above_the_lowest_form_eV": 0.81}, {"between": "form A and form I", "atoms_move_by_Å": [2.02, 1.26], "saddle_above_the_lowest_form_eV": 0.93}, {"between": "form D and form I", "atoms_move_by_Å": [1.92, 1.26], "saddle_above_the_lowest_form_eV": 0.94}, {"between": "form A and form A", "length_Å": 3.87, "direction": "in the ac plane", "saddle_above_the_lowest_form_eV": 0.97}, {"between": "form B and form E", "atoms_move_by_Å": [3.0, 0.92], "saddle_above_the_lowest_form_eV": 1.02}, {"between": "form C and form H", "atoms_move_by_Å": [3.16, 1.99, 1.24], "saddle_above_the_lowest_form_eV": 1.22}], "energy_above_the_lowest_form_eV": {"form A": 0.0, "form B": 0.29, "form F": 0.46, "form C": 0.48, "form E": 0.56}, "neighbours_of_the_ion_that_moves_farthest": {"at_the_limiting_saddle": "3 Br at 2.31 to 2.40 Å", "nearest_other_atom_there": "O at 3.50 Å", "nearest_Br_there_had_they_not_moved": "2.11 to 2.82 Å"}, "by_the_learned_potential_alone": {"barrier_without_size_correction_eV": 0.78, "energies_along_the_limiting_hop_without_size_correction_eV": [0.44, 0.63, 0.83, 0.89, 0.62, 0.61, 0.48], "limiting_hop_bows_by_Å": 0.4}}, "ground_state": {"method": "r²SCAN+rVV10", "program": "dft", "energy_above_hull_meV_per_atom": 0, "magnetic_order": "none"}, "notes_on_the_results": {"notes": ["The supercell has 128 atoms and repeats every 13.0 Å, with the crystal's lattice held. The interstitial is made by adding Zn²⁺, against a uniform background charge, so no polaron goes with it. The lattice is r²SCAN+rVV10's, and HSE06's own could give another barrier. Nothing is added to HSE06 for the dispersion forces that the ground state's method has. The potential has no notion of charge, so its own energies may be those of another charge.", "As the potential relaxes it in this supercell, without DFT, the interstitial can rest in several forms. Form A is at (0.22, 0.18, 0.03), with 2 O at 2.07 to 2.12 Å and 3 Br at 2.49 to 2.63 Å. Form B, which is 0.44 eV higher, is at (0.22, 0.76, 0.13), with 4 Br at 2.44 to 2.51 Å. Form C, which is 0.49 eV higher, is a pair of Zn atoms 3.55 Å apart, in place of one on a site of Zn1. Form D, which is 0.52 eV higher, is at (0.63, 0.24, 0.06), with 4 Br at 2.40 to 2.49 Å, 1 Te at 3.37 Å and 1 Zn at 3.10 Å. Form E, which is 0.55 eV higher, is a pair of Zn atoms 2.83 Å apart, in place of one on a site of Zn2. Form F, which is 0.56 eV higher, is a pair of Zn atoms 3.09 Å apart, in place of one on a site of Zn1. Form H, which is 0.71 eV higher, is a pair of Zn atoms 2.76 Å apart, in place of one on a site of Zn2. Form I, which is 0.77 eV higher, is a pair of Zn atoms 2.74 Å apart, in place of one on a site of Zn1. Form G is 0.68 eV higher.", "The path passes a resting place that DFT didn't calculate, and that the potential, on a structure that it alone relaxed, puts within 0.04 eV of the lowest form. If DFT had it lower than that form, the barrier would be higher by the difference. As the potential relaxes it, form B has equivalent places 0.7 Å apart, which the search counts as one. No saddle was sought for the step between them, so if the path needs that step, the barrier may be higher.", "The barrier isn't corrected for the strain between the defect and its periodic copies, which is often worth 0.1 eV. The potential's correction, from a cell of 256 atoms (15.3 Å), wasn't applied, since the potential misses HSE06's energy for a form or saddle here by over 0.2 eV. With the larger cell's energies, the potential's own barrier would go from 0.78 to 0.71 eV. No elastic band was run there, and its forms and saddles were only relaxed again, so one of them may have turned into another.", "For comparison, r²SCAN+rVV10 by the DFT code puts the limiting saddle 0.76 eV above the same form of the interstitial, in the same supercell, where HSE06 has 0.68. r²SCAN+rVV10's forces were already small for the interstitial, which it left as the potential had relaxed it.", "On the interstitial as the potential had relaxed it, HSE06 found forces of 0.36 eV/Å (rms), and took 1 step, which moved atoms by up to 0.07 Å. On the saddle as r²SCAN+rVV10 had relaxed it, HSE06 found forces of 0.36 eV/Å (rms), and took 1 step, which moved atoms by up to 0.07 Å.", "Of 83 candidate hops, the potential has a finished band for 51. The search dropped 20 of the 83 beforehand, for lying over about 5 eV halfway or for sliding to another resting place. With no correction for the cell's size, it has the limiting hop's top at 0.89 eV. The lowest hops that this calculation left to the potential are one from form A to form A, of 2.22 Å in the ab plane, with its top at 0.28 eV; one from form E to form H, in which 3 atoms move, but not in step, by 1.24, 1.14 and 0.92 Å, at 0.77 eV; one from form D to form G, in which 2 atoms move, but not in step, by 1.40 and 1.29 Å, at 0.89 eV. Those with no finished band include one from form F to form H, in which 3 atoms move, by 1.89, 1.67 and 1.60 Å, whose roughly relaxed middle lies at 1.14 eV.", "HSE06's barrier was sought only for the easiest path. In the semilocal functional, the easiest path takes 0.72 eV, and joining hops into one network in all three directions takes 0.83 eV with a size correction, by a calculation that rests partly on structures which only the potential PET-OMat relaxed.", "To the potential this lattice is squeezed, with a mean pressure of 0.9 GPa, which can shift its own values.", "In the supercell the potential has 0.78 eV for the saddle that limits its own easiest path, and on the same structures, with no atom moved, a second potential, PET-OMat, has 0.76 eV.", "The remaining notes are on the crystal's structure and ground state.", "The ground state's band edges weren't searched for again with spin–orbit coupling, so its gap with that may be too wide."]}, "run_times": {"this_property": ["HSE06 single point (64 atoms, 2 k-points): 36 s on 16 vCPUs (Intel Xeon).", "HSE06 single point, 52 runs (129 atoms, 1 k-point, charged cell): 88 s to 7.7 min each on 32 vCPUs, summing to 2.9 h.", "r²SCAN+rVV10 single point (64 atoms, 2 k-points): 11 s on 4 vCPUs (AMD EPYC).", "r²SCAN+rVV10 single point, 37 runs (129 atoms, 1 k-point, charged cell): 15 to 43 s each on 16 vCPUs, summing to 17 min.", "The learned potential PET-MAD, relaxations and nudged elastic bands for an interstitial's hops, then single points of the smaller cell in PET-OMat (129 atoms, at least 51 paths, minima and saddles relaxed again with 257 atoms): 4.0 h on 16 vCPUs (AMD EPYC).", "The learned potential PET-MAD, finite-difference Hessian to precondition DFT's steps, 19 runs (129 atoms): 1.9 to 2.9 min each on 4 vCPUs, summing to 41 min.", "Together these used 162 vCPU-hours."]}}